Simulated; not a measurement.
{"formula": "SrCa2Pd2Pt7", "space_group": "R-3m", "property": "orbital make-up of the electronic states", "method": {"name": "r²SCAN, with Löwdin's projections of the states", "program": "our DFT code", "known_error": "In our tests on 61 crystals, our DFT code and VASP agreed within 0.05 eV on a centre and 1 point on a share nine times in ten, but another choice of orbitals often changes a share by 10 to 60% of itself, and typically moves a centre by 0.1 eV, or by 0.3 for an early metal's d and 0.7 for a metal's p."}, "notes": ["Our DFT code projects the states on free atoms' orbitals, made orthogonal by Löwdin's method, and our own script averages over energy, so counts and shares are approximate.", "A shell's centre is the mean energy of the middle 80% of its filled states, over all its element's atoms, and its marks are the means around their 10% and 90% points. Its count includes its share of the bonds, so a formally empty shell has one too.", "Energies are from the Fermi level, and states are counted down to −12 eV. A shell may have gaps between its marks, so its centre is a mean and needn't be a level. Weight in a distant band can pull a mark far out, and the centre too.", "Densities of states are of both spins, and are converged to about 5%, except beside narrow peaks and in dips. Those at the Fermi level are averaged over about 0.1 eV, so beside a steep edge they take in its tail.", "The rest of the states lies in shells that aren't named, such as most elements' outer s, or in no orbital, as between the atoms. Most metals' empty p shells aren't projected on, so their neighbours' counts and shares take in part of that weight.", "The empty d shells of Sr and Ca are projected on for the shares, and not for the counts.", "The d shells of Sr and Ca are wide enough to take in part of the neighbours' states, so their weight at the Fermi level can be too high.", "These states are calculated without spin–orbit coupling, which would split Pt 5d."], "structure": {"cell": {"a": 5.396, "c": 26.492}, "sites": [["Sr", "3a", 0, 0, 0], ["Ca", "6c", 0, 0, 0.1414], ["Pd", "6c", 0, 0, 0.332], ["Pt", "3b", 0, 0, 0.5], ["Pt", "18h", 0.1651, 0.8349, 0.248]], "relaxed_in": "r²SCAN", "starting_structure": "a calculated one from the Open Quantum Materials Database"}, "values": {"filled_shells": {"Pd 4d": {"electrons_per_atom": 9.4, "centre_eV": -2.55, "lower_mark_eV": -4.7, "upper_mark_eV": -1.0}, "Pt 5d": {"electrons_per_atom": 9.1, "centre_eV": -3.31, "lower_mark_eV": -5.4, "upper_mark_eV": -1.2}}, "states_at_the_fermi_level_per_eV_per_atom": 0.48, "mean_states_per_eV_per_atom_in_ranges_from_the_fermi_level": {"−1.5 to 0 eV": 0.9, "−0.3 to 0 eV": 0.39, "0 to 0.3 eV": 0.57, "0 to 1.5 eV": 0.41}, "shares_at_the_fermi_level_percent": {"Pt 5d": 64, "Pd 4d": 13, "Ca 3d": 3, "Sr 4d": 3, "the rest": 17}, "states_at_the_fermi_level_per_eV_per_atom_of_its_element": {"Sr 4d": 0.15, "Ca 3d": 0.085, "Pd 4d": 0.39, "Pt 5d": 0.53}}, "ground_state": {"method": "r²SCAN", "program": "our DFT code", "energy_above_hull_meV_per_atom": 0, "magnetic_order": "none"}, "repeats": [{"of": "the analysis of the shells", "report": ["Our own script projected VASP's r²SCAN states of our DFT code's structure on free atoms' orbitals, made orthogonal by Löwdin's method, so counts and shares are approximate.", "Filled states per atom, of the shells that this analysis covers, with their centre, and in brackets their mean energies around the 10% and the 90% mark: Pd 4d, 9.4 electrons at −2.54 eV (−4.65 to −0.96); Pt 5d, 9.1 electrons at −3.30 eV (−5.40 to −1.17).", "Energies are from the Fermi level, and states are counted down to −12 eV. A shell may have gaps between its marks, and a little weight in a distant band can pull either one far out."]}, {"of": "the analysis of the Fermi level", "report": ["Our own script projected VASP's r²SCAN states of our DFT code's structure on free atoms' orbitals, made orthogonal by Löwdin's method, so counts and shares are approximate.", "States at the Fermi level, per eV and per atom of each element: Sr 4d 0.136, Ca 3d 0.079, Pd 4d 0.361 and Pt 5d 0.493. So the states there are 3% Sr 4d, 3% Ca 3d, 13% Pd 4d, 64% Pt 5d and 17% in other orbitals.", "All the states, of both spins, per eV and atom: 0.447 at the Fermi level. Below it they average 0.394 over 0.3 eV and 0.903 over 1.5 eV, and above it 0.569 and 0.405.", "Within 1.5 eV of the Fermi level, and averaged over about 0.1 eV, that density is highest (1.74) at −1.45 eV. It is lowest (0.25) at +1.10 eV."]}], "notes_on_the_results": {"notes": ["Within 1.5 eV of the Fermi level the density of states, per eV and atom and averaged over about 0.1 eV, is highest (1.73) at −1.45 eV. Within 1.5 eV of the Fermi level it is lowest (0.25) at +1.10 eV."]}, "run_times": {"this_property": ["Our DFT code, r²SCAN single point with density of states, 2 runs (12 atoms, 8×8×8 k-mesh, 14×14×14 k-mesh for the density of states): 34 to 42 s each on 16 vCPUs (AMD EPYC).", "Of these, the runs added for the analysis of the shells (methods run: r²SCAN) used 11 vCPU-minutes.", "Of these, the runs added for the analysis of the Fermi level (methods run: r²SCAN) used 9.1 vCPU-minutes.", "A calculation may also rest on runs that weren't added for it."]}}